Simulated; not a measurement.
{"formula": "FePd9Cu2", "space_group": "P4/mmm", "property": "orbital make-up of the electronic states", "method": {"name": "r²SCAN, with Löwdin's projections of the states", "program": "our DFT code", "known_error": "In our tests on 61 crystals, our DFT code and VASP agreed within 0.05 eV on a centre and 1 point on a share nine times in ten, but another choice of orbitals often changes a share by 10 to 60% of itself, and typically moves a centre by 0.1 eV, or by 0.3 for an early metal's d and 0.7 for a metal's p."}, "notes": ["Our DFT code projects the states on free atoms' orbitals, made orthogonal by Löwdin's method, and our own script averages over energy, so counts and shares are approximate.", "A shell's centre is the mean energy of the middle 80% of its filled states, over all its element's atoms, and its marks are the means around their 10% and 90% points. Its count includes its share of the bonds, so a formally empty shell has one too.", "Energies are from the Fermi level, and states are counted down to −12 eV. A shell may have gaps between its marks, so its centre is a mean and needn't be a level. Weight in a distant band can pull a mark far out, and the centre too.", "Densities of states are of both spins, and are converged to about 5%, except beside narrow peaks and in dips. Those at the Fermi level are averaged over about 0.1 eV, so beside a steep edge they take in its tail.", "The rest of the states lies in shells that aren't named, such as most elements' outer s, or in no orbital, as between the atoms. Most metals' empty p shells aren't projected on, so their neighbours' counts and shares take in part of that weight.", "The remaining notes are on the crystal's structure and ground state.", "r²SCAN puts the magnetic metals Cr, Fe and Co too low in energy beside many of their compounds, so one that has been made can seem unstable, most of all where that element is among its competing phases.", "r²SCAN can give a metal moments that are too large, or that the real one lacks, and can choose the wrong order."], "caution": "The crystal's structure or ground state is in some doubt; see the notes after the results.", "structure": {"cell": {"a": 3.859, "c": 11.472}, "sites": [["Fe", "1a", 0, 0, 0], ["Pd", "1c", 0.5, 0.5, 0], ["Pd", "2e", 0, 0.5, 0.5], ["Pd", "2h", 0.5, 0.5, 0.3328], ["Pd", "4i", 0, 0.5, 0.1656], ["Cu", "2g", 0, 0, 0.3345]], "relaxed_in": "r²SCAN", "starting_structure": "a calculated one from the Alexandria database"}, "values": {"filled_shells": {"Fe 3d": {"electrons_per_atom": 6.3, "centre_eV": -4.1, "lower_mark_eV": -5.5, "upper_mark_eV": -1.3}, "Pd 4d": {"electrons_per_atom": 9.3, "centre_eV": -2.76, "lower_mark_eV": -4.8, "upper_mark_eV": -0.7}, "Cu 3d": {"electrons_per_atom": 9.8, "centre_eV": -2.11, "lower_mark_eV": -3.7, "upper_mark_eV": -0.9}}, "states_at_the_fermi_level_per_eV_per_atom": 0.91, "mean_states_per_eV_per_atom_in_ranges_from_the_fermi_level": {"−1.5 to 0 eV": 1.59, "−0.3 to 0 eV": 0.99, "0 to 0.3 eV": 0.78, "0 to 1.5 eV": 0.54}, "shares_at_the_fermi_level_percent": {"Pd 4d": 81, "Fe 3d": 6, "Cu 3d": 3, "the rest": 10}, "states_at_the_fermi_level_per_eV_per_atom_of_its_element": {"Fe 3d": 0.67, "Pd 4d": 0.98, "Cu 3d": 0.16}}, "ground_state": {"method": "r²SCAN", "program": "our DFT code", "energy_above_hull_meV_per_atom": 25, "magnetic_order": "antiferromagnetic", "kind_of_order_is_decided_in_this_method": false}, "notes_on_the_results": {"notes": ["Within 1.5 eV of the Fermi level the density of states, per eV and atom and averaged over about 0.1 eV, is highest (2.17) at −0.75 eV. Within 1.5 eV of the Fermi level it is lowest (0.25) at +1.40 eV.", "The remaining notes are on the crystal's structure and ground state.", "The magnetic order is undecided, since the lowest states are too close to rank with confidence."]}, "run_times": {"this_property": ["Our DFT code, r²SCAN single point with density of states (24 atoms, 243 k-points, 867-point k-mesh for the density of states, spin-polarised): 90 s on 16 vCPUs (AMD EPYC)."]}}